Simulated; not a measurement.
{"formula": "Sr2TiTaO6", "space_group": "P-1", "property": "band gap and magnetic moments under pressure", "method": {"name": "r²SCAN+U (U = 1.4 eV on Ti), from cells of slightly less and more volume with the shape and atoms relaxed, at 0 K", "program": "dft", "known_error": "In our tests of r²SCAN on nine mostly stiff crystals without moments, the gap's dE/d ln V was on average 1.0 eV from the measured one and its dE/dP 7 meV per GPa, though a soft crystal's error per GPa can be many times that, and those tests say nothing of a magnet's slopes."}, "notes": ["The slopes leave out spin–orbit coupling, which can change them.", "The remaining notes are on the crystal's structure and ground state.", "r²SCAN+U can choose the wrong magnetic order, or give one to a crystal that really has none.", "A U can give moments to a compound with one d electron that really has none, as it does the metal SrVO₃, and VO₂, whose ions really pair.", "With a U, an order of the d orbitals can distort a crystal far more than it really does."], "caution": "Some of these results are doubtful; see the notes after them.", "values": {"gap_slope_with_pressure_meV_per_GPa": null, "gap_slope_with_log_volume_eV": null, "least_direct_gap_slope_with_log_volume_eV": null, "log_moment_slope_with_log_volume": null, "hydrostatic_bulk_modulus_GPa": null}, "structure": {"cell": {"a": 5.579, "b": 5.627, "c": 5.638, "alpha": 119.51, "beta": 90.93, "gamma": 118.82}, "sites": [["Sr", "2i", 0.252, 0.5034, 0.7491], ["Ti", "1a", 0, 0, 0], ["Ta", "1f", 0.5, 0, 0.5], ["O", "2i", 0.1977, 0.9722, 0.2742], ["O", "2i", 0.2652, 0.5108, 0.2784], ["O", "2i", 0.2997, 0.0144, 0.7887]], "relaxed_in": "r²SCAN+U (U = 1.4 eV on Ti)", "starting_structure": "a calculated one from the Alexandria database"}, "ground_state": {"method": "r²SCAN+U", "program": "dft", "energy_above_hull_meV_per_atom": 0, "band_gap_eV": 0.62, "band_gap_with_spin_orbit_eV": 0.57, "magnetic_order": "antiferromagnetic"}, "notes_on_the_results": {"notes": ["Under pressure the cell's shape doesn't follow smoothly, so the numbers that follow may be far off, and don't count as results. With 2% less and more volume (steps of 0.02 in ln V), and the shape and atoms relaxed, in the same magnetic order, the pressure changes by +3.47 and −3.04 GPa, which is a bulk modulus of 163 GPa. Each 1% of volume changes a by 0.52%, b by 0.28% and c by 0.24%, and the angles too. The r²SCAN+U gap changes by −92 meV when squeezed and by +101 meV when stretched, so dE/d ln V is 4.81 eV and dE/dP is −29.5 meV per GPa. The least direct gap changes by −25 meV when squeezed and by +58 meV when stretched. Those make no single slope. The squeezed side alone gives a dE/d ln V of 1.26 eV and the stretched side 2.92, and neither counts as a result. The integral of the spin density's size, which is 0.10 μB per atom, changes by −1.68% when squeezed and by +1.45% when stretched, so d ln m/d ln V is 0.78.", "Its elastic constants didn't settle whether the structure is mechanically stable, and these results are for it with its symmetry kept.", "The remaining notes are on the crystal's structure and ground state.", "The crystal's relaxation began in space group Fm-3m with 10 atoms in the primitive cell, and didn't keep that symmetry."]}, "run_times": {"this_property": ["r²SCAN+U relaxation in a fixed cell, 11 runs (20 atoms, 150 k-points, spin-polarised): from 38 s (1 step) to 2.9 min (6 steps) on 16 vCPUs (AMD EPYC), summing to 21 min.", "r²SCAN+U single point with band energies, 3 runs (20 atoms, 150 k-points, bands at 63 k-points, spin-polarised): 31 to 48 s each on 16 vCPUs (AMD EPYC), summing to 1.9 min.", "Together these used 6.1 vCPU-hours."]}}